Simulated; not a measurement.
{"formula": "PbFe2V2O8F2", "space_group": "C2/m", "property": "refractive index and optical absorption", "method": {"name": "r²SCAN+U by independent particles, moved to HSE06's gap, without excitons, local fields, phonons or spin–orbit coupling", "program": "dft", "known_error": "We have no test on magnets, and in our tests on 54 other crystals with direct gaps over 1.2 eV, it missed the refractive index measured below the gap by 3% on average."}, "notes": ["In a magnet one shift for all transitions is crude, and those within an ion's own shell, which colour many such crystals, are missing. If p, d or f levels of Pb form a band edge, spin–orbit coupling mixes them, which can brighten a weak or forbidden transition, though not one that parity forbids, and can shrink the spread between polarisations.", "The onsets share the error of HSE06's gap. In our tests on 44 magnetic insulators of 3d metals, HSE06 missed the measured gap, mostly an edge of absorption, by 0.7 eV on average, and was usually too wide.", "The remaining notes are on the crystal's structure and ground state.", "In our tests on oxides, the gap in r²SCAN with a U missed measured ones by 0.5 eV on average, and was about as often too wide as too narrow.", "r²SCAN+U can choose the wrong magnetic order, or give one to a crystal that really has none."], "structure": {"cell": {"a": 9.14, "b": 6.14, "c": 7.779, "beta": 113.58}, "sites": [["Pb", "2a", 0, 0, 0], ["Fe", "4f", 0.25, 0.25, 0.5], ["V", "4i", 0.4314, 0, 0.2354], ["O", "4i", 0.2934, 0, 0.0228], ["O", "4i", 0.3275, 0, 0.3889], ["O", "8j", 0.0496, 0.2708, 0.2681], ["F", "4i", 0.165, 0, 0.5892]], "relaxed_in": "r²SCAN+U (U = 2.5 eV on Fe and 1 eV on V)", "starting_structure": "a calculated one from the Materials Project"}, "values": {"refractive_index_at_long_wavelengths": 2.1, "electronic_permittivity": 4.43, "refractive_index_at_589_nm": 2.19, "refractive_index_at_589_nm_by_polarisation": {"at 26° from c": 2.09, "along b": 2.17, "at 49° from a": 2.32}, "birefringence_at_long_wavelengths": 0.201, "birefringence_at_589_nm": 0.231, "abbe_number": 16, "onset_of_direct_absorption_at_1_per_μm_eV": 3.27, "onset_above_band_gap_eV": 0.14, "onset_of_direct_absorption_at_10_per_μm_eV": 4.04, "direct_absorption_at_589_nm_per_μm": 0, "efficiency_of_an_ideal_solar_cell_0.5_μm_thick_by_direct_absorption_percent": 2.4}, "ground_state": {"method": "r²SCAN+U", "program": "dft", "energy_above_hull_meV_per_atom": 22, "magnetic_order": "antiferromagnetic"}, "notes_on_the_results": {"notes": ["Every transition is moved up by 0.87 eV, which makes the least direct gap 3.13 eV, as in HSE06. That is also its band gap.", "The transition across r²SCAN+U's least direct gap is forbidden or nearly so: its Kane energy 2|p|²/m is under 0.01 eV. The first transition at that point whose mean Kane energy is 1 eV or more lies 2.38 eV higher.", "Some polarisation reaches 1 per μm at 3.23 eV, and at 3.34 eV all of them do, a spread of 0.10 eV. The first polarisation lies at 42° from a and the last at 21° from c, 87° apart.", "Up to 10 eV, the mean ε₂, smoothed by 0.1 eV, has a peak of 6.2 at 8.5 eV.", "Sunlight (AM1.5G) offers 1.2 mA/cm² above the band gap of 3.13 eV, of which a film 500 nm thick on a mirror, with no reflection at its front, absorbs 0.9. With only the radiative loss of a perfect absorber with that gap, a film's efficiency would be 2.4%."]}, "run_times": {"this_property": ["HSE06 single point with band energies (30 atoms, 30 k-points, bands at 4 k-points, spin-polarised): 3.1 min on 16 vCPUs (Intel Xeon).", "r²SCAN+U single point with independent-particle optics (30 atoms, 98 k-points, 261 bands, k·p interpolation between the k-points, spin-polarised): 2.1 min on 16 vCPUs (Intel Xeon).", "r²SCAN+U single point with independent-particle optics (30 atoms, 98 k-points, 1 k-point for the optics, 83 empty bands, spin-polarised): 1.9 min on 16 vCPUs (Intel Xeon).", "Together these used 1.9 vCPU-hours."]}}